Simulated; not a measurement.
{"formula": "Sr2Pd5In3", "space_group": "Ibam", "property": "Bader charges", "method": {"name": "r²SCAN, with Bader's analysis of the density", "program": "our DFT code", "known_error": "In our tests on over 100 crystals, our DFT code's and VASP's mean charges of an element differed by 0.01 e in the median, and by about 0.3 e at most, in perchlorates, where our DFT code's match a calculation with all the electrons."}, "notes": ["Sites are numbered by element in the order of the structure's list, and are given only where an element's atoms differ by 0.05 e or more.", "A Bader charge is not an oxidation state: in a salt it's usually smaller, and in an alloy it also counts how the atoms share the space.", "Our own script averages the atoms' charges, and gives any maximum of the density on a bond between two like atoms of a non-metal or metalloid to those atoms.", "Electrons between the atoms, as in an electride, count as an atom's unless the density has a maximum there."], "values": {"mean_charges_e": {"Sr": 1.43, "Pd": -0.76, "In": 0.3}, "charges_of_unlike_sites_e": {"Pd1": -0.82, "Pd2": -0.62, "Pd3": -0.85, "In1": 0.39, "In2": 0.26}, "mean_basin_volumes_Å3": {"Sr": 19.5, "Pd": 24.1, "In": 21.3}}, "structure": {"cell": {"a": 10.999, "b": 13.133, "c": 6.188}, "sites": [["Sr", "8j", 0.2354, 0.1275, 0], ["Pd", "4a", 0, 0, 0.25], ["Pd", "8g", 0, 0.2877, 0.25], ["Pd", "8j", 0.1635, 0.3909, 0], ["In", "4b", 0.5, 0, 0.25], ["In", "8j", 0.0979, 0.8573, 0]], "relaxed_in": "r²SCAN", "starting_structure": "a calculated one from the Alexandria database"}, "ground_state": {"method": "r²SCAN", "program": "our DFT code", "energy_above_hull_meV_per_atom": 82, "magnetic_order": "none"}, "run_times": {"this_property": ["Our DFT code, r²SCAN single point with Bader charges (20 atoms, 256 k-points): 43 s on 16 vCPUs (Intel Xeon)."]}}